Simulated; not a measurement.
{"material": "amorphous SiO₂/largely crystalline HfO₂ with an oxide layer of 50% B and 50% Sr", "family": "dipole layers between amorphous silica and largely crystalline hafnia", "design": {"dopant": "B", "codopant": "Sr", "share": 50}, "added_cations_1e14_per_cm2": {"B": 3.63, "Sr": 3.63}, "method": "Learned potentials made this structure. NEP89 quenched the two films, and PET-MAD relaxed them, and then, with every mass set to 25 u, melted the middle of the stack at 5000 K, held it at 3200 K for 4.5 ps, cooled it to 1400 K in 9 ps and then to 100 K, and relaxed it. r²SCAN at 500 eV (PAW, Γ point, dipole correction) then relaxed it for up to 12 steps, towards 0.12 eV/Å. Atoms tagged 0 stayed where the potentials put them, and those tagged 2 moved as one body. The undoped stacks' and crystalline oxides' values were calculated beforehand in the DFT code, with the same PAW files. A threshold shift is the vacuum step of a blank, which is the same stack with a layer of HfO₂, less this stack's.", "check_against_measurements": "This method missed its check: for six elements, differences between mean shifts were 0.32 V off, where 0.25 was allowed and predicting no change gives 0.44. That supports a large change's direction, and not its size. The other quantities are unchecked. No measured shift was compared for B. Measured with Sr alone, in other stacks: the most negative of five caps of unknown dose (Kirsch et al., Applied Physics Letters, 2008), whose shifts were 0.25 to 0.6 V in size (Sivasubramani et al., VLSI Symposium 2007).", "limits": "There is no silicon channel, gate metal or fixed charge, and the layer was put at the interface by hand. The potentials have no explicit long-range electrostatics. PET-MAD's energies favour large dipoles more than r²SCAN's do, so it probably exaggerates differences between layers. The slab's free faces can set its gap. The melt's height is fixed by an assumed volume for each oxide, which the added thickness mostly repeats.", "note": "This is one small glass. Its step scatters from glass to glass by 0.6 to 1.2 V, depending on the layer, so only the mean of many is a prediction. A state's shares are as the DFT code divides it among the atoms, and another division would give other shares.", "zero_of_the_shifts": "The blank only adds HfO₂ to HfO₂, which should shift nothing, yet its vacuum step lies 0.26 ± 0.05 V from that of the stack with no layer, for an unknown cause. So the zero of these shifts is unsure by about that much, and those from the blank were mostly more negative than the measured ones.", "threshold_shift_of_all_cells_V": {"mean": -0.779, "standard_error": 0.09, "cells": 127, "mean_from_the_stack_with_no_layer": -0.516}, "r2SCAN": {"vacuum_step_hafnia_less_silica_eV": -2.221, "slab_gap_eV": 3.783, "highest_filled_state_shares": {"O": 0.93, "Si": 0.01, "Hf": 0.01, "Sr": 0.03, "B": 0.03}, "lowest_empty_state_shares": {"O": 0.4, "Si": 0.0, "Hf": 0.6, "Sr": 0.0, "B": 0.0}, "threshold_shift_V": 0.277, "largest_force_left_eV_per_angstrom": 0.095, "dopants": {"B": {"effective_coordination_number": 2.7, "oxygen_bond_angstrom": 1.343, "share_of_its_oxygens_on_Si": 0.64, "share_of_its_oxygens_on_Hf": 0.18}, "Sr": {"effective_coordination_number": 5.37, "oxygen_bond_angstrom": 2.539, "share_of_its_oxygens_on_Si": 0.74, "share_of_its_oxygens_on_Hf": 0.26}}, "Si_O_Si_bridges": 40, "oxygens_on_one_Si": 16, "O_O_bonds": 0}, "structure_from_the_learned_potentials": {"cell_angstrom": [10.5, 10.5, 29.0], "elements": "O O O O O Si Si O Si Si Si Si O O O O O O Si O O O Si O Si Si O Si Si O O O O O O Si O O O O Si O O O O Si Si Si O O O Si Si Si O O O O O O O Si O O O Si O O Si Si O O Hf Hf O Hf Hf O Hf O O O O O Hf O O O O Hf O O Hf Hf Hf Hf Hf O Hf O O Hf Hf O O O O O O O O Hf O O Hf O Hf O O O O O Hf O O Hf O O O O O Hf O O O O Hf O Hf O O O Hf O O Sr O O B O Sr O O B B Sr O Sr O O B O", "tags": "111000101010110100111100010011000101110011101011010100111101110001110000212121122211121111122121111122212111222222222221211111122122211121121222111111111111111111", "positions_angstrom": [[7.366, 0.383, 10.172], [1.137, 7.905, 9.689], [9.803, 7.93, 12.624], [3.056, 2.138, 5.393], [9.836, 2.84, 7.686], [6.588, 8.017, 8.642], [9.127, 6.507, 12.146], [6.633, 6.939, 7.438], [2.699, 8.254, 9.422], [5.746, 5.693, 6.95], [4.258, 4.099, 13.637], [9.728, 3.36, 6.131], [9.601, 9.666, 10.554], [1.302, 2.505, 15.68], [7.892, 8.933, 8.488], [2.399, 0.883, 11.496], [4.562, 0.267, 6.56], [6.863, 2.815, 7.626], [6.098, 6.593, 11.468], [2.629, 3.488, 10.453], [4.82, 3.19, 12.346], [6.368, 7.365, 10.082], [1.737, 2.535, 6.226], [1.404, 1.349, 7.303], [3.181, 6.99, 6.806], [0.48, 6.456, 9.983], [0.522, 5.616, 8.635], [4.098, 9.515, 7.427], [9.4, 9.457, 12.177], [2.448, 9.881, 15.912], [2.936, 9.624, 8.578], [5.341, 8.984, 8.316], [10.031, 4.957, 6.256], [10.042, 0.08, 13.133], [1.696, 6.51, 6.404], [1.74, 2.129, 10.849], [3.384, 8.439, 10.86], [3.298, 3.126, 14.64], [3.284, 7.019, 8.44], [5.412, 4.876, 8.312], [3.141, 8.681, 15.073], [0.548, 1.823, 9.779], [5.394, 4.888, 14.383], [1.871, 3.975, 6.995], [3.02, 4.907, 12.862], [6.883, 3.196, 6.031], [2.034, 4.407, 11.696], [10.279, 2.432, 16.368], [3.531, 8.483, 6.304], [1.017, 3.117, 12.124], [0.426, 2.668, 5.271], [4.28, 8.834, 12.137], [5.512, 3.273, 8.426], [0.095, 1.511, 8.258], [9.462, 6.447, 10.54], [7.487, 6.606, 12.293], [1.342, 5.739, 11.149], [9.428, 5.253, 13.058], [6.562, 4.777, 5.901], [5.297, 10.073, 11.85], [7.763, 9.483, 12.385], [8.585, 10.114, 9.355], [9.449, 0.382, 8.16], [4.343, 6.039, 6.226], [8.344, 2.953, 5.423], [6.825, 0.188, 11.741], [5.511, 2.971, 10.038], [5.099, 7.452, 12.414], [0.892, 5.282, 7.096], [4.426, 1.811, 6.184], [4.299, 2.592, 7.607], [5.72, 2.302, 5.336], [7.442, 1.651, 23.299], [0.358, 2.696, 19.64], [2.189, 0.508, 23.719], [0.497, 7.787, 19.596], [3.941, 1.658, 23.299], [6.926, 8.469, 15.151], [9.114, 10.412, 18.418], [2.186, 5.762, 23.727], [0.438, 2.911, 21.72], [9.189, 8.201, 23.668], [7.44, 1.144, 18.044], [7.543, 9.16, 18.07], [3.835, 2.46, 19.516], [5.694, 0.508, 23.722], [0.479, 6.101, 18.17], [4.092, 3.892, 18.207], [1.848, 1.439, 19.246], [7.384, 2.563, 19.567], [9.214, 4.076, 20.046], [0.436, 5.437, 21.912], [3.937, 6.912, 23.296], [2.324, 10.236, 18.041], [9.19, 9.569, 22.19], [5.735, 5.222, 18.526], [7.447, 7.87, 19.592], [5.637, 1.511, 19.77], [9.108, 5.27, 18.402], [5.748, 6.713, 19.908], [9.187, 5.76, 23.729], [0.438, 1.654, 23.3], [5.69, 9.572, 22.194], [9.266, 1.47, 19.757], [5.689, 5.764, 23.726], [2.245, 9.286, 19.988], [1.993, 7.448, 15.122], [2.075, 3.977, 19.892], [7.441, 0.186, 21.901], [5.688, 2.95, 23.674], [9.19, 2.946, 23.682], [2.188, 9.575, 22.19], [2.186, 8.203, 23.662], [0.438, 8.163, 21.71], [7.44, 6.908, 23.299], [0.438, 0.19, 21.904], [9.188, 4.318, 22.207], [7.448, 2.909, 21.72], [5.685, 8.204, 23.668], [5.73, 9.276, 20.001], [3.94, 8.164, 21.71], [7.427, 6.4, 17.946], [2.418, 5.265, 18.226], [2.26, 6.742, 19.785], [0.427, 9.194, 18.138], [5.695, 10.485, 18.239], [9.174, 6.745, 19.804], [7.444, 8.158, 21.712], [3.938, 5.436, 21.913], [5.728, 10.195, 16.202], [3.942, 0.19, 21.906], [5.689, 4.324, 22.204], [2.191, 2.949, 23.674], [5.787, 4.026, 20.128], [10.302, 3.449, 17.715], [7.397, 3.946, 18.102], [0.437, 6.91, 23.296], [2.254, 4.584, 16.325], [3.984, 7.842, 19.624], [9.188, 0.503, 23.72], [9.184, 9.248, 20.1], [7.441, 5.436, 21.913], [2.186, 4.322, 22.203], [3.941, 2.911, 21.717], [3.927, 1.086, 18.005], [7.399, 6.184, 14.816], [4.586, 8.164, 15.53], [3.316, 9.142, 13.473], [2.321, 3.477, 15.573], [3.978, 9.096, 18.087], [7.888, 0.253, 14.824], [10.057, 6.879, 15.543], [5.633, 5.081, 11.173], [5.776, 8.93, 15.636], [0.741, 7.161, 15.33], [9.107, 2.908, 12.83], [10.187, 0.921, 16.983], [1.863, 0.837, 13.772], [9.172, 2.626, 15.244], [4.07, 6.398, 18.043], [5.298, 3.732, 11.182], [7.158, 1.434, 12.682]]}, "structure_after_r2SCAN": {"cell_angstrom": [10.5, 10.5, 29.0], "elements": "O O O O O Si Si O Si Si Si Si O O O O O O Si O O O Si O Si Si O Si Si O O O O O O Si O O O O Si O O O O Si Si Si O O O Si Si Si O O O O O O O Si O O O Si O O Si Si O O Hf Hf O Hf Hf O Hf O O O O O Hf O O O O Hf O O Hf Hf Hf Hf Hf O Hf O O Hf Hf O O O O O O O O Hf O O Hf O Hf O O O O O Hf O O Hf O O O O O Hf O O O O Hf O Hf O O O Hf O O Sr O O B O Sr O O B B Sr O Sr O O B O", "tags": "111000101010110100111100010011000101110011101011010100111101110001110000212121122211121111122121111122212111222222222221211111122122211121121222111111111111111111", "positions_angstrom": [[7.457, 0.379, 10.182], [1.188, 7.873, 9.763], [9.901, 7.829, 12.602], [3.056, 2.138, 5.393], [9.836, 2.84, 7.686], [6.588, 8.017, 8.642], [9.224, 6.393, 12.153], [6.633, 6.939, 7.438], [2.721, 8.246, 9.405], [5.746, 5.693, 6.95], [4.42, 3.877, 13.581], [9.728, 3.36, 6.131], [9.667, 9.563, 10.486], [1.51, 2.055, 15.434], [7.892, 8.933, 8.488], [2.518, 0.804, 11.29], [4.562, 0.267, 6.56], [6.863, 2.815, 7.626], [6.233, 6.486, 11.423], [2.756, 3.444, 10.369], [5.009, 3.049, 12.279], [6.45, 7.318, 10.066], [1.737, 2.535, 6.226], [1.404, 1.349, 7.303], [3.181, 6.99, 6.806], [0.574, 6.397, 10.01], [0.522, 5.616, 8.635], [4.098, 9.515, 7.427], [9.491, 9.342, 12.106], [2.62, 9.457, 15.742], [2.936, 9.624, 8.578], [5.341, 8.984, 8.316], [10.031, 4.957, 6.256], [10.165, -0.022, 13.018], [1.696, 6.51, 6.404], [1.849, 2.095, 10.752], [3.523, 8.368, 10.771], [3.472, 2.76, 14.41], [3.284, 7.019, 8.44], [5.412, 4.876, 8.312], [3.303, 8.308, 14.842], [0.56, 1.847, 9.774], [5.527, 4.591, 14.442], [1.871, 3.975, 6.995], [3.215, 4.761, 12.827], [6.883, 3.196, 6.031], [2.202, 4.332, 11.653], [10.511, 1.942, 16.126], [3.531, 8.483, 6.304], [1.195, 3.039, 12.077], [0.426, 2.668, 5.271], [4.434, 8.697, 12.029], [5.512, 3.273, 8.426], [0.095, 1.511, 8.258], [9.562, 6.332, 10.562], [7.594, 6.499, 12.276], [1.492, 5.67, 11.137], [9.514, 5.118, 13.045], [6.562, 4.777, 5.901], [5.411, 9.972, 11.818], [7.861, 9.389, 12.32], [8.628, 10.082, 9.34], [9.449, 0.382, 8.16], [4.343, 6.039, 6.226], [8.344, 2.953, 5.423], [6.924, 0.116, 11.729], [5.596, 2.889, 9.993], [5.193, 7.306, 12.342], [0.892, 5.282, 7.096], [4.426, 1.811, 6.184], [4.299, 2.592, 7.607], [5.72, 2.302, 5.336], [7.693, 0.95, 22.976], [0.614, 2.049, 19.344], [2.44, -0.193, 23.395], [0.734, 7.163, 19.273], [4.193, 0.957, 22.976], [7.113, 8.144, 14.84], [9.376, 9.778, 18.078], [2.438, 5.06, 23.403], [0.69, 2.21, 21.397], [9.44, 7.5, 23.345], [7.703, 0.544, 17.688], [7.767, 8.558, 17.751], [4.126, 1.885, 19.211], [5.945, -0.194, 23.399], [0.711, 5.528, 17.901], [4.304, 3.283, 17.837], [2.11, 0.813, 19.009], [7.66, 1.923, 19.234], [9.449, 3.415, 19.745], [0.688, 4.735, 21.589], [4.188, 6.21, 22.973], [2.576, 9.66, 17.813], [9.441, 8.868, 21.866], [5.97, 4.581, 18.166], [7.685, 7.232, 19.253], [5.923, 0.863, 19.465], [9.359, 4.659, 18.112], [6.012, 6.04, 19.566], [9.438, 5.058, 23.406], [0.69, 0.953, 22.976], [5.942, 8.871, 21.87], [9.528, 0.811, 19.427], [5.94, 5.062, 23.402], [2.484, 8.619, 19.694], [2.169, 7.071, 14.831], [2.342, 3.338, 19.604], [7.693, -0.515, 21.578], [5.94, 2.248, 23.35], [9.441, 2.245, 23.358], [2.44, 8.874, 21.867], [2.437, 7.501, 23.339], [0.69, 7.461, 21.386], [7.691, 6.207, 22.975], [0.69, -0.512, 21.58], [9.44, 3.617, 21.884], [7.7, 2.208, 21.397], [5.937, 7.503, 23.345], [5.983, 8.604, 19.695], [4.191, 7.462, 21.387], [7.68, 5.79, 17.585], [2.654, 4.67, 17.957], [2.513, 6.113, 19.483], [0.677, 8.612, 17.838], [5.934, 9.886, 17.963], [9.393, 6.097, 19.513], [7.695, 7.457, 21.389], [4.189, 4.734, 21.59], [5.854, 9.786, 15.93], [4.194, -0.512, 21.583], [5.94, 3.622, 21.881], [2.442, 2.248, 23.35], [5.97, 3.347, 19.77], [10.604, 2.908, 17.487], [7.655, 3.325, 17.803], [0.689, 6.209, 22.972], [2.367, 4.19, 16.03], [4.247, 7.198, 19.296], [9.439, -0.198, 23.396], [9.427, 8.59, 19.76], [7.692, 4.734, 21.589], [2.438, 3.621, 21.879], [4.192, 2.21, 21.394], [4.176, 0.499, 17.754], [7.582, 5.855, 14.784], [4.764, 7.765, 15.205], [3.425, 8.943, 13.322], [2.478, 3.067, 15.314], [4.23, 8.5, 17.801], [7.967, 0.096, 14.763], [10.261, 6.566, 15.45], [5.792, 4.973, 11.135], [5.945, 8.548, 15.308], [0.929, 6.808, 15.131], [9.283, 2.726, 12.695], [10.406, 0.414, 16.69], [2.041, 0.519, 13.539], [9.364, 2.295, 15.095], [4.314, 5.79, 17.726], [5.45, 3.634, 11.137], [7.251, 1.331, 12.705]]}, "run_times": ["melt and quench of 2 cells with the learned potential PET-MAD, 64 runs (162 atoms): 2,868 to 6,389 s each on 4 vCPUs (AMD EPYC).", "r²SCAN relaxation, 128 runs (162 atoms): 114 to 1,656 s each on 16 vCPUs (AMD EPYC, Intel Xeon).", "HSE06 single point, 4 runs (162 atoms): 556 to 766 s each on 16 vCPUs (AMD EPYC, Intel Xeon)."]}